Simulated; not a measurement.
{"formula": "RbIn5S8", "space_group": "C2/m", "property": "point defect", "of": {"defect": "interstitial H"}, "method": {"name": "r²SCAN supercell at one k-point, searched from several starting structures in PBEsol, corrected for its size, and set against HSE06's band edges", "program": "VASP 6.6.1, with our DFT code for the band edges and the permittivity, and pydefect 0.10.1 for the correction"}, "notes": ["Charges from +1 to −1 were calculated, in a supercell of 56 atoms whose images lie 11.2 Å apart. There, at one mean-value k-point, away from Γ, VASP relaxed twelve defect structures with PBEsol, and then, with r²SCAN, the best at each charge that the defect held. A relaxation stops, often at its first step in the second functional, once it is predicted to gain under 4 meV more in the first or 8 meV in the second, and that gain is counted. One that runs out of steps may have up to 50 meV left. The size correction (after Kumagai and Oba) uses a static permittivity of 16 to 29 by axis.", "Only its likeliest places were calculated, so a lower one may have been missed. Only the nearest neighbours are listed, so longer bonds may be left out.", "The remaining notes are on the crystal's structure and ground state.", "The gap in r²SCAN is typically 20 to 30% too narrow, by our tests."], "caution": "Some of these results are doubtful; see the notes after them.", "values": {"host_band_gap_eV": 2.33, "stable_charges": [1, 0], "further_charges_may_be_stable": true, "transition_levels": [{"charges": "+1/0", "above_valence_band_eV": null, "below_conduction_band_eV": null}], "formation_energy_with_fermi_level_at_valence_band_top_eV": {"+1": -0.51, "0": null}, "formation_energy_with_fermi_level_in_mid_gap_eV": 0.66, "growth_for_these_energies": {"favours_the_defect": "most", "chemical_potentials_from_elements_at_0_K_eV": {"H": -0.71}, "in_equilibrium_with": ["H₂ gas at 1000 K and 1 bar"]}, "unpaired_electrons": {"+1": 0, "0": 1}}, "structure": {"cell": {"a": 19.122, "b": 3.883, "c": 9.346, "beta": 103.11}, "sites": [["Rb", "2a", 0, 0, 0], ["In", "2d", 0, 0.5, 0.5], ["In", "4i", 0.1484, 0, 0.4224], ["In", "4i", 0.2111, 0, 0.8389], ["S", "4i", 0.0837, 0, 0.6313], ["S", "4i", 0.2634, 0, 0.3469], ["S", "4i", 0.3345, 0, 0.0209], ["S", "4i", 0.4264, 0, 0.705]], "relaxed_in": "r²SCAN", "starting_structure": "a calculated one from the Materials Project"}, "ground_state": {"method": "r²SCAN", "program": "our DFT code", "energy_above_hull_meV_per_atom": 0, "magnetic_order": "none"}, "notes_on_the_results": {"notes": ["Aligned by the mean electrostatic potential, HSE06's valence-band top lies 0.36 eV below r²SCAN's, and its conduction-band bottom 0.05 eV above r²SCAN's, whose gap is 1.93 eV with the supercell's settings. Unless it is said below, a deep level stays put while those edges move, so its depth changes by that edge's shift.", "It isn't known whether the defect can turn negative.", "At a charge of +1, it has 1 S at 1.36 Å. At a charge of 0 the defect has the localised electron. 38% of its orbital is on one In, with 16% in all on two S nearby. The In's 5 bonds to S, of 2.53 to 2.69 Å, lengthen by between 0.04 and 0.23 Å.", "The following capture's numbers are only for information, and aren't settled, since the energy of one of its two charges isn't. At a charge of 0 the defect can capture a hole from the valence-band top, which frees 2.16 eV. The atoms then move, by 4.1 amu^½ Å in mass-weighted distance, and give 0.67 eV to phonons, so the emission peaks at 1.49 eV. Of that relaxation, 0.21 eV is the correction for the cell's size, mostly for the ions' polarisation beyond it. The motion and its forces are only those within the cell. By the forces that set off that motion, the phonons' mean energy is 34 meV, and so the Huang–Rhys factor is 20. That makes the band 0.36 eV wide at half its height in the cold, and 0.47 eV at 300 K. The two states' parabolas cross 0.82 eV up, which is the classical barrier to capture without light. Any error in HSE06's gap passes into these energies.", "At a charge of 0 the electron is loosely trapped. In our tests such ones came out up to 1.1 eV deeper than in HSE06, so that charge's energy and levels aren't settled.", "These numbers aren't settled, and are only for information. With the Fermi level at the valence-band top, the formation energy came out at 1.65 eV at a charge of 0. A localised carrier's energy is from an orbital of the distorted cell without it, and moves with its band edge from r²SCAN to HSE06. Counted from the valence-band top, the runs put the level (+1/0) at 2.16 eV.", "H₂ is taken as no richer than at 1000 K and 1 bar, and all else is at 0 K. Steam and hydrogen's other gaseous compounds are counted only as solids at 0 K, so in a crystal that hydrogen reduces easily the true formation energy is higher. With the Fermi level less than 0.51 eV above the valence-band top its energy is below zero, so it would form until it had pushed the Fermi level back."], "on_the_method": {"known_error": "This sort of defect wasn't checked systematically, but donors' levels deeper than 0.1 eV were 0.4 eV from measured ones on average, and anion vacancies' 0.6 eV; formation energies were 0.5 eV off for Schottky and Frenkel pairs, nearly all in halides, and a like calculation of neutral oxygen vacancies was 0.8 eV off."}}, "run_times": {"this_property": ["Our DFT code, r²SCAN single point (14 atoms, 24 k-points): 11 s on 4 vCPUs (Intel Xeon).", "Our DFT code, HSE06 single point with band energies (14 atoms, 36 k-points, bands at 3 k-points): 2.3 min on 16 vCPUs (Intel Xeon).", "Our DFT code, r²SCAN single point with band energies (14 atoms, 60 k-points, bands at 4 k-points): 16 s on 4 vCPUs (Intel Xeon).", "Our DFT code, r²SCAN DFPT Γ-point phonons, permittivity and Born charges with their ground state (14 atoms, 60 k-points, further k-points of its own for the field's response): 54 s on 16 vCPUs (AMD EPYC).", "Our DFT code, r²SCAN DFPT Γ-point phonons with their ground state (14 atoms, 192 k-points): 65 s on 16 vCPUs (AMD EPYC).", "pydefect, finite-size charge corrections, 16 runs: 2 to 3 s each on 4 vCPUs, summing to 33 s.", "Its runs, timed or not, include those on the perfect crystal, and any on an element, but not those behind its hull of competing phases."]}}